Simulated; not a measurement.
{"formula": "LaGeS3", "space_group": "P2_1/c", "property": "electronic permittivity and Born charges", "method": {"name": "HSE06 perturbation theory, with the ions held, on the structure from r²SCAN", "program": "dft", "known_error": "In our tests of HSE06 on 19 crystals without moments, the electronic permittivity was typically 2% from the measured one, and at worst 35% too low."}, "notes": ["The indices and the reflectance, at normal incidence, hold well below the gap and above the vibrations, and the polarisability is by Clausius and Mossotti's relation. A single permittivity is a mean over directions, and the single index and the reflectance follow from the mean electronic permittivity. The principal indices are listed lowest first, and the birefringence is their spread.", "Tensors have x along a and y in the plane of a and b, and a Born tensor is that of the atom at its site's listed position, with a row for each direction of the field. An element's sites are numbered in the structure's order.", "The structure's stability wasn't tested in HSE06.", "The remaining notes are on the crystal's structure and ground state.", "The gap in r²SCAN is typically 20 to 30% too narrow, by our tests."], "values": {"electronic_permittivity": 5.99, "refractive_index": 2.45, "principal_refractive_indices": [2.419, 2.46, 2.464], "birefringence": 0.046, "reflectance_below_the_gap": 0.176, "electronic_polarisability_Å3_per_formula_unit": 18.0, "electronic_permittivity_tensor": [[5.93, 0, 0.1], [0, 6.07, 0], [0.1, 0, 5.97]], "born_charges_e": [{"site": "La", "mean": 4.2, "tensor": [[4.3, -0.07, -0.12], [-0.01, 4.29, -0.1], [0.23, -0.67, 4.0]]}, {"site": "Ge", "mean": 2.1, "tensor": [[2.22, -0.39, -0.01], [-0.55, 2.13, -0.42], [-0.24, -0.09, 1.96]]}, {"site": "S1", "mean": -2.19, "tensor": [[-1.87, 0.03, 0.5], [0.16, -2.7, -0.34], [0.55, -0.36, -1.99]]}, {"site": "S2", "mean": -2.06, "tensor": [[-2.27, 0.4, 0.04], [0.16, -1.55, 0.09], [-0.1, -0.21, -2.35]]}, {"site": "S3", "mean": -2.06, "tensor": [[-2.37, 0.45, -0.4], [0.68, -2.18, -0.33], [-0.43, -0.48, -1.62]]}]}, "structure": {"cell": {"a": 6.782, "b": 7.669, "c": 11.247, "beta": 124.44}, "sites": [["La", "4e", 0.2139, 0.1254, 0.2528], ["Ge", "4e", 0.1502, 0.604, 0.0711], ["S", "4e", 0.0697, 0.1801, 0.9298], ["S", "4e", 0.2921, 0.6878, 0.9452], ["S", "4e", 0.4193, 0.0198, 0.777]], "relaxed_in": "r²SCAN", "starting_structure": "a calculated one from the Alexandria database"}, "ground_state": {"method": "r²SCAN", "program": "dft", "energy_above_hull_meV_per_atom": 21, "magnetic_order": "none"}, "run_times": {"this_property": ["HSE06 single point (20 atoms, 12 k-points): 24 s on 16 vCPUs (Intel Xeon).", "HSE06 DFPT permittivity and Born charges with their ground state (20 atoms, 12 k-points, further k-points of its own for the field's response): 2.3 min on 32 vCPUs (Intel Xeon).", "Together these used 81 vCPU-minutes."]}}